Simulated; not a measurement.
{"formula": "Mn2(PO4)Cl", "space_group": "Pna2_1", "property": "vacancy", "of": {"defect": "P vacancy", "charge": 0}, "method": {"name": "r²SCAN+U (U = 1.7 eV on Mn) supercell, relaxed in a fixed cell", "program": "dft", "known_error": ""}, "notes": ["It is in an antiferromagnetic supercell of 128 atoms that repeats every 12.7 Å.", "No start put an electron or a hole on a chosen atom, so a lower state in which one is trapped may have been missed.", "In the compound the chemical potential of P is at most its element's, and wherever it is lower, the vacancy costs less by as much.", "Only the neutral defect was calculated, though in a crystal with a gap a charged one may cost less.", "The remaining notes are on the crystal's structure and ground state.", "In our tests on oxides of divalent Mn or Ni, the gap in r²SCAN with a U was mostly too narrow, by up to 1.8 eV.", "r²SCAN+U can choose the wrong magnetic order, or give one to a crystal that really has none."], "structure": {"cell": {"a": 11.416, "b": 8.097, "c": 4.916}, "sites": [["Mn", "4a", 0.1201, 0.1043, 0], ["Mn", "4a", 0.1241, 0.6539, 0.0039], ["P", "4a", 0.1637, 0.878, 0.4544], ["O", "4a", 0.0444, 0.8756, 0.3015], ["O", "4a", 0.1494, 0.8782, 0.7645], ["O", "4a", 0.2258, 0.0358, 0.355], ["O", "4a", 0.2287, 0.7227, 0.3544], ["Cl", "4a", 0.066, 0.3788, 0.2637]], "relaxed_in": "r²SCAN+U (U = 1.7 eV on Mn)", "starting_structure": "a measured one from the Crystallography Open Database"}, "values": {"formation_energy_with_its_atom_put_in_its_element_eV": 10.87, "the_same_with_no_atom_moved_eV": 15.87, "element_as": "black P (space group Cmce; measured enthalpies usually start from red P or else from white P, which lies higher)", "change_of_net_moment_muB": 1.0}, "ground_state": {"method": "r²SCAN+U", "program": "dft", "energy_above_hull_meV_per_atom": 0, "magnetic_order": "antiferromagnetic"}, "notes_on_the_results": {"notes": ["Relaxing moves the nearest atoms: 4 O by 0.05 to 0.28 Å outwards. That counts only the distance from the site, and the whole move is up to 0.78 Å. The distances that shorten by 0.4 Å or more, to under 3.6 Å, are 1 Mn–O from 2.19 to 1.78 Å, 1 Mn–O from 3.73 to 1.92 Å, 1 Mn–O from 3.45 to 1.93 Å, 2 Mn–O from 2.51 to 1.95 Å, 1 Mn–Mn from 3.65 to 2.68 Å, 1 Mn–Mn from 3.85 to 3.06 Å and 16 more, which may include new bonds. Further out, 2 Mn and 1 O move by 0.6 to 1.4 Å.", "The crystal's gap in r²SCAN+U is 4.19 eV, and the vacancy leaves 1.0 empty states in it, about 0.8 eV above the valence band, and 3.0 empty states in it, about 1.5 eV above the valence band, and 1.0 empty states in it, about 2.0 eV above the valence band, and 11.0 empty states in it, about 3.7 eV above the valence band (from 3.3 to 3.9 eV in this cell). Further empty levels lie down to about 0.3 eV under the conduction band, and its filled levels lie up to about 0.2 eV above the valence band.", "A learned potential (PET-OMat) gave DFT its first guess. It also pushed the atoms around this vacancy to look for other minima, and the lowest that it reached in that way led DFT to the same energy as another starting structure. Ten further starting structures for DFT had a new bond or two between the vacancy's anions, or one anion moved into the empty site. Those gave no clearly lower form. Also relaxed: the same site from the undistorted crystal, 0.52 eV higher (its largest move is Mn's 0.95 Å and its shortest new contact is Mn–O at 1.76 Å); the same site from a starting structure with bonded anions, 0.67 eV higher (its largest move is O's 0.79 Å, its shortest new contact is O–O at 1.31 Å and its highest filled level lies about 0.3 eV above the valence band); the same site from a starting structure with bonded anions, 0.82 eV higher (its largest move is Mn's 1.09 Å, its shortest new contact is O–O at 1.40 Å and its highest filled level lies about 0.4 eV above the valence band); the same site from a starting structure with an anion in the empty site, 0.82 eV higher; the same site from a starting structure with an anion in the empty site, 0.99 eV higher; the same site from a starting structure with an anion in the empty site, 1.22 eV higher; the same site from a starting structure with bonded anions, 1.50 eV higher; the same site from a starting structure with an anion in the empty site, 1.76 eV higher; the same site from a starting structure with bonded anions, 1.81 eV higher; the same site from a starting structure with bonded anions, 2.12 eV higher; the same site from a starting structure with bonded anions, 2.23 eV higher."]}, "run_times": {"this_property": ["The learned potential PET-OMat, relaxations of a supercell with a vacancy (127 atoms, 1 defect position): 5.9 min on 16 vCPUs (AMD EPYC).", "r²SCAN+U relaxation in a fixed cell, 14 runs (4 k-points, spin-polarised): from 3.6 min (127 atoms, 13 steps) to 13 min (127 atoms, 18 steps) on 16 vCPUs, summing to 1.7 h.", "r²SCAN+U single point, 4 runs (spin-polarised): from 63 s (32 atoms, 64 k-points) to 4.0 min (127 atoms, 4 k-points) on 16 vCPUs, summing to 11 min.", "r²SCAN+U single point (32 atoms, 16 k-points, spin-polarised): 52 s on 4 vCPUs (Intel Xeon).", "Together these used 32 vCPU-hours.", "Its runs, timed or not, include those on the perfect crystal, but not any shared ones behind its element's energy."]}}